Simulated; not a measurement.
{"property": "how strain changes a point defect's energies", "host": "rock-salt ZrN", "formula": "ZrN", "defect": "Re on a site of Zr", "symbol": "Re_Zr", "method": "Plane-wave PAW DFT, in a supercell of 128 sites with 6×6×6 k-points, Methfessel–Paxton smearing of 0.2 eV and the defect's own symmetry, at 0 K and without vibrations, dispersion or spin–orbit coupling. It started on that site and was rattled and relaxed, and no other site was searched. PBEsol relaxed the atoms to 0.005 eV/Å without strain, and to 0.01 at each strain of the series. r²SCAN and RPBE each moved the atoms again, without strain. Each method has its own lattice and elastic constants, and its cutoff's middle is 510 eV in PBEsol, 570 eV in r²SCAN and 510 eV in RPBE. Each relaxed cell was searched for lower electronic states of that symmetry. A strained one starts from the unstrained structure and magnetic order, so another form may come lower under strain. Dipoles come from the stress less the perfect supercell's, averaged over the defect's own symmetry.", "known_error": "On about 4×4×4 k-points the main method (PBEsol, or RPBE in Fe, Co and Ni) missed 63 measured volumes of solutes and vacancies in elemental metals by just over 25% of their mean size on average, with every clear sign right, which narrowly fails a mark that was set beforehand. It was worst in iron and for both vacancies that were checked, whose contractions came out about twice the measured ones. No compound was checked. The series' departures from straight lines depend on the k-mesh, and are unsure.", "definitions": "Strain and stress are positive in tension. The conventional cell's a lies along x and its b in the plane of x and y, and tensors are listed as xx, yy, zz, yz, xz and xy. The elastic dipole is minus the formation energy's slope in the strain, with the atoms' chemical potentials fixed. The relaxation volume is that energy's slope in the pressure, where 1 Å³ is 6.24 meV/GPa. It's the crystal's change of volume at a fixed number of sites. An atom's listed neighbours are only its nearest, and may leave out bonds that are over about a tenth longer. Under biaxial strain the crystal is a film on the named plane with a free face, and under uniaxial stress a bar along the named direction with free sides, both by linear elasticity.", "notes": [], "host_crystal": {"space_group": "Fm-3m", "a_b_c_Å": {"PBEsol": [4.552, 4.552, 4.552], "r²SCAN": [4.586, 4.586, 4.586], "RPBE": [4.619, 4.619, 4.619]}, "volume_per_atom_Å3": {"PBEsol": 11.79, "r²SCAN": 12.06, "RPBE": 12.32}, "bulk_modulus_GPa": {"PBEsol": 269, "r²SCAN": 262, "RPBE": 237}, "elastic_constants_in_PBEsol_GPa": {"C11": 582, "C12": 112, "C44": 124}}, "structure_in_PBEsol": {"point_group_within_0.04_Å": "m-3m", "in_words": "One Re has 6 N at 2.26 Å, and lies on a site of Zr, which in the perfect crystal has 6 neighbours at a mean 2.28 Å.", "nearest_atoms_Å": ["Re 0.00 0.00 0.00", "N 2.26 0.00 0.00", "N 0.00 0.00 -2.26", "N 0.00 0.00 2.26", "N 0.00 -2.26 0.00", "N 0.00 2.26 0.00", "N -2.26 0.00 0.00"]}, "Bader_charges_and_volumes_in_PBEsol": "Re +1.03 e and 14.5 Å³; the perfect host's N -1.87 e and 12.0 Å³; the perfect host's Zr +1.87 e and 11.6 Å³", "elastic_dipole_eV": {"PBEsol": [-7.9, -7.9, -7.9, 0.0, 0.0, 0.0], "r²SCAN": [-7.5, -7.5, -7.5, 0.0, 0.0, 0.0], "RPBE": [-6.9, -6.9, -6.9, 0.0, 0.0, 0.0]}, "relaxation_volume_Å3": {"PBEsol": -4.7, "r²SCAN": -4.6, "RPBE": -4.7}, "slopes_of_the_formation_energy": {"meV_per_%_of_biaxial_strain": {"(0 0 1)": {"PBEsol": 128, "r²SCAN": 118, "RPBE": 108}}, "meV_per_%_of_strain_under_uniaxial_stress": {"[1 0 0]": {"PBEsol": 54, "r²SCAN": 49, "RPBE": 44}}}, "agreement_of_the_methods": "Each of the defect's volumes and slopes has 3 methods. Of the 3 that aren't close to zero, they agree on every sign, and their range is a median 16% of the largest size.", "series_in_PBEsol": {"hydrostatic_pressure": {"volume_change_%": [-1.5, 0.0, 1.5], "pressure_GPa": [4.17, 0.0, -3.89], "defect": {"change_in_formation_energy_meV": [-121, 0, 117], "mean_distance_from_Re_to_its_6_nearest_N_Å": [2.248, 2.259, 2.271]}}, "biaxial_strain_on_(0 0 1)": {"strain_%": [-2.0, -1.0, 0.0, 1.0, 2.0], "stress_GPa": [-14.84, -6.95, 0.0, 6.1, 11.43], "volume_change_per_unit_strain": 1.61, "defect": {"change_in_formation_energy_meV": [-280, -134, 0, 123, 240], "mean_distance_from_Re_to_its_6_nearest_N_Å": [2.234, 2.247, 2.259, 2.271, 2.283]}}, "uniaxial_stress_along_[1 0 0]": {"strain_%": [-1.0, 0.0, 1.0], "stress_GPa": [-5.77, 0.0, 5.15], "volume_change_per_unit_strain": 0.68, "defect": {"change_in_formation_energy_meV": [-56, 0, 51], "mean_distance_from_Re_to_its_6_nearest_N_Å": [2.254, 2.259, 2.264]}}}, "run_times": ["PBEsol relaxation, in the DFT code (128 atoms): 92 s on 32 vCPUs (Intel Xeon).", "PBEsol relaxation and search for lower states of the perfect supercell, in the DFT code (128 atoms): 114 s on 32 vCPUs (Intel Xeon).", "PBEsol relaxation and search for lower states, in the DFT code (128 atoms): 394 s on 32 vCPUs (Intel Xeon).", "PBEsol relaxations and searches for lower states under strain of the perfect supercell, in the DFT code, 3 runs (128 atoms): 236 to 870 s each on 32 vCPUs (AMD EPYC, Intel Xeon).", "PBEsol relaxations and searches for lower states under strain, in the DFT code, 3 runs (128 atoms): 678 to 2,428 s each on 32 vCPUs (AMD EPYC, Intel Xeon).", "r²SCAN relaxation and search for lower states of the perfect supercell, in the DFT code (128 atoms): 167 s on 32 vCPUs (Intel Xeon).", "r²SCAN relaxation and search for lower states, in the DFT code (128 atoms): 390 s on 32 vCPUs (Intel Xeon).", "RPBE relaxation and search for lower states of the perfect supercell, in the DFT code (128 atoms): 165 s on 32 vCPUs (Intel Xeon).", "RPBE relaxation and search for lower states, in the DFT code (128 atoms): 284 s on 32 vCPUs (AMD EPYC)."]}